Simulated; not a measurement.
{"step": "H in the O vacancy → the vacancy + H on a nearby anion, in a cell of charge +1", "site": "a vacancy of O", "place": "0.9 Å into the β-Ga₂O₃ from interface 2, β-Ga₂O₃(-201) over amorphous SiO₂", "stack": "amorphous SiO₂ on β-Ga₂O₃(-201)", "model": "The clean cell has 249 atoms and is 10.6 × 10.6 Å in the plane. It repeats 14 Å of β-Ga₂O₃ and 13 Å of amorphous SiO₂, with no vacuum. The periodic stack has 14 Å of β-Ga₂O₃(-201), at its own lattice, and 13 Å of amorphous SiO₂, with two abrupt interfaces and no hydrogen. The glass was melted and quenched between the crystal's faces, with springs to keep the crystal whole, on the learned potential NEP89, and then annealed on the learned potential PET-MAD, while a restraint kept the layers from polarising along the normal. This one was chosen from 8 that r²SCAN relaxed, by their energies, gaps, built-in fields and odd coordinations. r²SCAN aged it by keeping whichever of 210 local disturbances lowered it, and relaxed its atoms and its period. In r²SCAN its highest filled orbital is a tail state, mostly on one O atom. It is one model of many possible local structures. In HSE06 the clean stack has filled states on O up to 0.4 eV over the crystal's valence edge, which can take a hole from a defect.", "method": "Plane-wave PAW DFT in our DFT code, with waves that fade out about a cutoff of 510 eV and end at 561, the one k-point (¼, ¼, ¼) and 0.01 eV of Gaussian smearing. A model of springs sketched routes for this step, with its possible partners and the sides from which they meet. A learned potential followed those, and proposed 4 routes. The meta-GGA r²SCAN took a single point at each one's top, and relaxed the ends of each, with all atoms free in a fixed lattice. It ran a climbing-image nudged elastic band of five inner images on 1 of them. The screened hybrid HSE06 then relaxed that route's ends and band again. The values in the double range-separated hybrid HISS are single points on HSE06's structures. A charge's periodic images are removed by this study's own solution of Komsa and Pasquarello's model for layered dielectrics. A band edge is the bulk's in the same functional, lined up by the potential in its layer. Every functional's start, top and end were solved with a search for lower electronic states. This is one step at one site of one model, and another mechanism can be lower. The energies have no vibrations, tunnelling or temperature.", "known_errors": "Against 10 measured activation energies of H₂'s reaction with dangling bonds and of the H's loss, with zero-point terms, HSE06 was 0.35 eV off on average (16% of their size). That missed our marks, but beat predicting no change between like cases. The others' mean misses were: HISS 0.36 eV (17%), r²SCAN 0.39 eV (18%). At the Si and Ge of a channel, its barriers counted from H₂ in the gas were on average 0.33 eV too low (21%), and its energies to free an H atom 0.48 eV too high (18%). Some of the measured barriers count from H₂ dissolved in the oxide, which could move that first error by 0.1 eV (6%) either way. Those are all in Si, SiGe, SiC or SiO₂, and no other material's, passivant's or step's energy was checked. In 162 cases drawn at random, a wider search from another seed found a top over 0.1 eV lower in r²SCAN for 11, by up to 1.05 eV (65% of its barrier). In 124 cases, VASP's r²SCAN barrier on the same structures differed by 0.01 eV on average (0.9%).", "notes": ["In r²SCAN another route's end, with the products placed otherwise, lies 0.73 eV under this one's, so the barrier from there is that much higher."], "conventions": "The reaction energy is the end's less the start's. Each is this route's own local minimum, with the reactants or the products side by side, and their lowest form can lie well under it. Atoms keep their numbers in the clean stack, but for added ones and the site's own H, which follow those, and z runs across the layers. Each near atom is given in one periodic image, so a bond may cross the cell's edge. An IAO charge is an atom's charge in our DFT code's intrinsic atomic orbitals. This thin cell's gap is wider than the bulk's, so it can hold a carrier on atoms that it would leave in a thick layer.", "bonds_in_HSE06": {"broken": ["Ga2–H250", "Ga3–H250"], "formed": ["Ga2–Ga3", "O243–H250"]}, "barrier_eV": {"HSE06": 1.54, "HISS": 1.77, "r²SCAN": 1.51}, "reverse_barrier_eV": {"HSE06": 0.51, "HISS": 0.58, "r²SCAN": 0.47}, "reaction_energy_eV": {"HSE06": 1.03, "HISS": 1.19, "r²SCAN": 1.05}, "agreement_of_the_functionals": {"spread_of_the_barrier": "0.26 eV, or 17% of HSE06's barrier", "all_give_the_reaction_energy_one_sign": true}, "paths": {"HSE06": {"distance_along_it_angstrom": [0.0, 0.79, 1.6, 2.24, 2.96, 3.68, 4.33], "uncorrected_energy_eV": [0.0, 0.19, 1.51, 1.14, 1.05, 1.02, 0.98], "lengths_angstrom": {"Ga2–Ga3": [3.27, 3.2, 2.93, 2.72, 2.65, 2.61, 2.6], "Ga2–H250": [1.62, 1.6, 2.1, 2.59, 2.98, 3.55, 4.07], "Ga3–H250": [1.93, 2.07, 2.08, 2.27, 2.61, 3.12, 3.55], "O243–H250": [2.5, 2.15, 1.27, 0.99, 0.97, 0.97, 0.99]}}, "r²SCAN": {"distance_along_it_angstrom": [0.0, 0.71, 1.58, 2.29, 2.96, 3.62, 4.23], "uncorrected_energy_eV": [0.0, 0.16, 1.48, 1.14, 1.07, 1.03, 0.99], "lengths_angstrom": {"Ga2–Ga3": [3.26, 3.19, 2.91, 2.69, 2.62, 2.6, 2.59], "Ga2–H250": [1.62, 1.59, 2.11, 2.63, 3.04, 3.56, 4.05], "Ga3–H250": [1.9, 2.03, 2.07, 2.31, 2.69, 3.15, 3.54], "O243–H250": [2.52, 2.2, 1.27, 0.99, 0.97, 0.97, 0.99]}}}, "hydrogen's_vibrations_in_r²SCAN": {"moving_atoms_with_all_others_held": ["H250"], "harmonic_modes_per_cm": {"start": [641, 843, 1707], "top": ["1164i", 972, 1226], "end": [701, 1277, 3122]}, "zero_point_energy_to_add_eV": {"barrier": {"H": -0.062, "D": -0.044}, "reverse_barrier": {"H": -0.18, "D": -0.127}, "reaction_energy": {"H": 0.118, "D": 0.084}}}, "rates": {"about": "Estimates as (kT/h) exp(−barrier/kT), with any zero-point term above, and with no entropy or tunnelling. They are for atoms that already lie as at that end, so the supply of a reactant isn't in them. A barrier under 0.15 eV has none, nor has a path with no top between its ends, or an end that is held or that lies over a dip. The isotope ratio is from the harmonic partition functions of the modes above. An error of 0.1 eV is a factor of 18 at 125 °C, and of 6 at 400 °C.", "forward at 125 °C": {"log10_per_second": {"HSE06": -5.8, "HISS": -8.7, "r²SCAN": -5.4}, "spread_in_decades": 3.3, "rate_over_that_with_D_for_every_moving_H": 1.9}, "forward at 400 °C": {"log10_per_second": {"HSE06": 2.1, "HISS": 0.4, "r²SCAN": 2.3}, "spread_in_decades": 1.9, "rate_over_that_with_D_for_every_moving_H": 1.6}, "reverse at 125 °C": {"log10_per_second": {"HSE06": 8.7, "HISS": 7.9, "r²SCAN": 9.2}, "spread_in_decades": 1.3, "rate_over_that_with_D_for_every_moving_H": 4.8}, "reverse at 400 °C": {"log10_per_second": {"HSE06": 10.7, "HISS": 10.2, "r²SCAN": 11.0}, "spread_in_decades": 0.8, "rate_over_that_with_D_for_every_moving_H": 2.6}}, "electrons_in_HSE06": {"gap of β-Ga₂O₃, eV": 4.19, "start": {"iao_charges": {"H250": -0.17, "Ga2": 1.04, "Ga3": 1.16, "Ga11": 1.13, "O243": -0.92}, "localised orbitals over the valence edge of β-Ga₂O₃": [{"eV": 5.1, "spin": "both", "filling": 0.0, "largest_shares": {"Ga3": 0.1, "H250": 0.07, "Ga1": 0.06, "Ga2": 0.06}}]}, "top": {"iao_charges": {"H250": 0.22, "Ga2": 0.74, "Ga3": 1.04, "Ga11": 1.11, "O243": -0.81}, "localised orbitals over the valence edge of β-Ga₂O₃": [{"eV": 0.24, "spin": "both", "filling": 1.0, "largest_shares": {"O125": 0.24, "H250": 0.12, "Ga2": 0.1, "O112": 0.07}}, {"eV": 0.25, "spin": "both", "filling": 1.0, "largest_shares": {"O125": 0.31, "H250": 0.09, "O112": 0.09, "Ga2": 0.08}}, {"eV": 5.11, "spin": "both", "filling": 0.0, "largest_shares": {"Ga3": 0.12, "Ga1": 0.07, "Ga2": 0.06, "H250": 0.05}}]}, "end": {"iao_charges": {"H250": 0.42, "Ga2": 0.76, "Ga3": 0.86, "Ga11": 1.1, "O243": -0.75}, "localised orbitals over the valence edge of β-Ga₂O₃": [{"eV": 0.57, "spin": "both", "filling": 1.0, "largest_shares": {"Ga2": 0.26, "Ga3": 0.19, "O139": 0.08, "O131": 0.08}}, {"eV": 5.41, "spin": "both", "filling": 0.0, "largest_shares": {"Ga11": 0.16, "Ga2": 0.07, "O105": 0.07, "Ga3": 0.06}}]}}, "ends_in_HSE06": {"start": [{"atom": "H250", "bonds_angstrom": {"Ga2": 1.621, "Ga3": 1.927}, "bond_angles_degrees": [134.4]}, {"atom": "Ga2", "bonds_angstrom": {"H250": 1.621, "O131": 1.79, "O143": 1.812, "O105": 1.982}, "bond_angles_degrees": [86.2, 98.4, 111.1, 115.9, 116.7, 124.3]}, {"atom": "Ga3", "bonds_angstrom": {"O139": 1.775, "O214": 1.801, "O150": 1.894, "H250": 1.927}, "bond_angles_degrees": [97.2, 98.9, 104.8, 112.2, 118.1, 123.4]}, {"atom": "Ga11", "bonds_angstrom": {"O119": 1.833, "O101": 1.891, "O105": 1.903, "O126": 1.966, "O122": 2.274}}, {"atom": "O243", "bonds_angstrom": {"Si153": 1.601, "Si176": 1.657}, "bond_angles_degrees": [145.9]}], "end": [{"atom": "H250", "bonds_angstrom": {"O243": 0.989}}, {"atom": "Ga2", "bonds_angstrom": {"O131": 1.842, "O143": 1.872, "O105": 2.131, "Ga3": 2.6}, "bond_angles_degrees": [79.5, 94.4, 105.2, 108.0, 110.7, 154.1]}, {"atom": "Ga3", "bonds_angstrom": {"O139": 1.808, "O214": 1.869, "O150": 2.013, "Ga2": 2.6}, "bond_angles_degrees": [95.7, 100.5, 100.9, 109.1, 111.9, 137.5]}, {"atom": "Ga11", "bonds_angstrom": {"O119": 1.845, "O101": 1.882, "O105": 1.885, "O126": 2.001}, "bond_angles_degrees": [82.2, 95.4, 103.5, 104.4, 108.6, 152.4]}, {"atom": "O243", "bonds_angstrom": {"H250": 0.989, "Si153": 1.706, "Si176": 1.84}, "bond_angles_degrees": [104.4, 108.5, 138.5]}]}, "near_atoms_in_HSE06_angstrom": {"start": {"H250": [-0.62, 0.2, 0.74], "O243": [1.27, 0.28, -0.9], "Ga3": [-0.08, 2.01, 0.38], "Ga2": [-1.93, -0.48, 1.41], "O214": [-0.43, 2.0, -1.39], "Si153": [2.42, -0.59, -0.21], "Si176": [0.9, 1.39, -2.07], "O126": [2.23, -0.46, 1.43], "Ga11": [0.79, -1.03, 2.65], "O150": [1.69, 2.36, 0.94], "O122": [0.59, -2.83, 1.27], "O238": [2.37, -2.14, -0.6], "O143": [-2.5, -2.17, 1.06], "O105": [-1.06, -1.26, 3.02], "O230": [0.93, 0.51, -3.4], "O139": [-1.11, 2.85, 1.57], "O131": [-3.21, 0.73, 1.7], "O237": [3.8, 0.07, -0.63], "O101": [1.12, 0.69, 3.37], "O216": [1.9, 2.69, -2.17], "O242": [0.3, -3.61, -1.26], "O217": [0.97, -2.13, -3.34], "Si177": [-0.1, -3.23, -2.77], "O92": [-1.67, 1.32, 3.78], "Si178": [1.46, -0.83, -4.17], "Ga1": [2.24, 4.13, 0.82], "Ga7": [-0.59, 4.44, 2.5]}, "top, those over 0.1 Å from the start": {"H250": [0.0, 0.0, 0.0], "O243": [1.0, 0.08, -0.77], "Ga3": [-0.13, 2.02, 0.48], "Ga2": [-1.71, -0.35, 1.17], "Si153": [2.36, -0.67, -0.15], "Ga11": [0.79, -0.95, 2.74], "O143": [-2.45, -2.05, 1.02], "O230": [0.94, 0.42, -3.3], "O139": [-1.1, 2.97, 1.6], "O131": [-3.1, 0.75, 1.67], "O237": [3.56, 0.19, -0.71], "O216": [1.92, 2.56, -2.07], "Ga7": [-0.57, 4.55, 2.54]}, "end, those over 0.1 Å from the start": {"H250": [0.96, -0.79, -1.71], "O243": [1.31, -0.08, -1.13], "Ga3": [-0.22, 1.59, 0.63], "Ga2": [-1.77, -0.39, 1.28], "O214": [-0.34, 1.88, -1.21], "Si153": [2.55, -0.72, -0.16], "O150": [1.68, 2.17, 0.97], "O238": [2.52, -2.25, -0.57], "O230": [0.95, 0.68, -3.43], "O237": [3.75, 0.16, -0.66], "O216": [1.99, 2.7, -2.02], "O242": [0.42, -3.6, -1.3], "O217": [0.88, -1.89, -3.19], "Si178": [1.45, -0.7, -4.17], "Ga1": [2.2, 3.97, 0.86]}}, "run_times": ["r²SCAN relaxation in our DFT code (249 atoms): 51 s on 16 vCPUs (AMD EPYC).", "r²SCAN single point with a search for lower states in our DFT code, 4 runs (249 atoms): 101 to 206 s each on 16 vCPUs (AMD EPYC, Intel Xeon 6975P-C).", "sketches of the reaction's routes from a model of springs: 3 s on 2 vCPUs (Intel Xeon).", "searches for saddles and their ends with a learned potential, and not DFT (249 atoms): 22 s on one shared H100.", "r²SCAN single point in our DFT code, 4 runs (249 atoms): 44 to 91 s each on 16 vCPUs (AMD EPYC, AMD EPYC 9755, Intel Xeon).", "r²SCAN relaxation of a reaction's end in our DFT code, 8 runs (249 atoms): 80 to 289 s each on 16 vCPUs (AMD EPYC, Intel Xeon, Intel Xeon 6975P-C, Intel Xeon Platinum 8259CL).", "r²SCAN elastic band in our DFT code (249 atoms): 1,128 s on 16 vCPUs (AMD EPYC 9755).", "HSE06 relaxation in our DFT code (249 atoms): 293 s on 16 vCPUs (AMD EPYC).", "HSE06 single point with a search for lower states in our DFT code (249 atoms): 37 s on one H200.", "HSE06 relaxation of a reaction's end in our DFT code, 2 runs (249 atoms): 248 to 535 s each on 16 vCPUs (AMD EPYC, Intel Xeon Platinum 8488C).", "HSE06 elastic band in our DFT code (249 atoms): 2,323 s on 32 vCPUs (AMD EPYC).", "HSE06 single point with a search for lower states in our DFT code, 3 runs (249 atoms): 888 to 1,585 s each on 32 vCPUs (AMD EPYC, Intel Xeon).", "HISS single point with a search for lower states in our DFT code, 3 runs (249 atoms): 590 to 658 s each on 32 vCPUs (AMD EPYC).", "HISS single point with a search for lower states in our DFT code (249 atoms): 61 s on one H100.", "r²SCAN displacements of hydrogen in our DFT code, 3 runs (249 atoms): 203 to 515 s each on 16 vCPUs (AMD EPYC, AMD EPYC 9755, Intel Xeon Platinum 8259CL)."]}